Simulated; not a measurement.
{"formula": "NdFe4Al8", "space_group": "I4/mmm", "property": "surface energy and work function", "of": {"face": "(1 0 1)", "terminations": ["Al, with Fe2Al2 at 0.68 Å beneath it as cut", "Al, with NdFe2Al2 at 1.19 Å beneath it as cut"]}, "method": {"name": "r²SCAN on a slab", "program": "our DFT code", "known_error": "In our r²SCAN tests on four faces of Fe and Ni, work functions were 0.25 to 1.0 eV too low, and Fe's mean surface energy matched measurement; other magnets' are untested."}, "notes": ["The slab was started in the crystal's magnetic order, and no other was tried at the face.", "The surface stress is rough: in our test on one face of a metal, it went from 0.8 to 1.9 N/m with the mesh and the thickness.", "The moments are sizes, for each element's outermost atoms, however deep those lie. Each is within a sphere whose radius is about 0.4 of its atom's shortest bond, so a change in that bond at the face changes the value by that alone.", "The cut breaks 22.4 Al–Al (2.71 to 3.17 Å), 17.9 Fe–Al (2.54 to 2.66 Å), 11.2 Nd–Al (3.03 to 3.20 Å), 4.5 Fe–Fe (2.50 Å) and 4.5 Nd–Fe (3.36 Å) bonds per nm², for the two new faces together.", "The slab's two sides differ, so its energy and stress are their means, and any pair of numbers is in the order of the terminations.", "The slab is bare and stoichiometric. A learned potential (PET-OMat) chose its cut and starting positions, from which r²SCAN relaxed it, with its middle held. A reconstruction may have been missed, and no other thickness was tried.", "The remaining notes are on the crystal's structure and ground state.", "Nd is calculated as trivalent, with its 4f electrons held in the core, so their moment and levels are left out. Its PAW file is pslibrary's, regenerated with an added f projector that was set by agreement with VASP.", "r²SCAN can give a metal moments that are too large, or that the real one lacks, and can choose the wrong order."], "caution": "The crystal's structure or ground state is in some doubt; see the notes after the results.", "structure": {"cell": {"a": 8.807, "c": 5.01}, "sites": [["Nd", "2a", 0, 0, 0], ["Fe", "8f", 0.25, 0.25, 0.25], ["Al", "8i", 0.3437, 0, 0], ["Al", "8j", 0.2745, 0.5, 0]], "relaxed_in": "r²SCAN", "starting_structure": "a calculated one from the Materials Project", "slab": {"atoms": 39, "thickness_A": 13.1, "surface_cell": {"a": 6.71, "b": 6.71, "gamma": 82.0}}}, "values": {"mean_surface_energy_J_per_m2": 1.73, "work_function_eV": [4.29, 3.89], "mean_tensile_surface_stress_averaged_over_directions_N_per_m": 0.5, "outer_atoms_move_out_from_slab_middle_A": [{"Al": -0.24}, {"Al": -0.11}], "moment_within_spheres_of_topmost_atoms_μB": [{"Fe": 2.58}, {"Fe": 2.54}], "their_moment_within_spheres_in_the_crystal_μB": [{"Fe": 2.09}, {"Fe": 2.09}]}, "ground_state": {"method": "r²SCAN", "program": "our DFT code", "energy_above_hull_meV_per_atom": 0, "magnetic_order_without_4f_moments": "ferromagnetic", "kind_of_order_is_decided_in_this_method": false}, "notes_on_the_results": {"notes": ["Another cut of this face gives 1.75 J/m², as the mean of its two sides.", "The remaining notes are on the crystal's structure and ground state.", "The magnetic order is undecided, since the lowest states are too close to rank with confidence."]}, "run_times": {"this_property": ["The learned potential PET-OMat, first guess at the structure, which DFT may not use (13 atoms): 9 s on 4 vCPUs (AMD EPYC).", "The learned potential PET-OMat, screening and relaxations of candidate slabs, 3 runs (at most 96 atoms): from 52 s (1 face) to 2.5 min (12 faces) on 16 vCPUs, summing to 4.5 min.", "Our DFT code, r²SCAN relaxation in a fixed cell, 6 runs (spin-polarised, cell with vacuum): from 69 s (26 atoms, 64 k-points, 5 steps) to 4.0 min (52 atoms, 24 k-points, 6 steps) on 16 vCPUs (AMD EPYC), summing to 14 min.", "Our DFT code, r²SCAN single point, 9 runs (spin-polarised): from 15 s (13 atoms, 11×11×11 k-mesh) to 7.4 min (52 atoms, 54 k-points, cell with vacuum) on 16 vCPUs (AMD EPYC), summing to 22 min.", "Our DFT code, r²SCAN single point, 2 runs (13 atoms, spin-polarised): 2.6 min (1,215 k-points) and 12 min (1,155 k-points) on 4 vCPUs (Intel Xeon).", "Together these used 12 vCPU-hours.", "These runs were for 6 cuts of its faces together."]}}